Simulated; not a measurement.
{"formula": "CaF2", "space_group": "Pnma", "property": "point defect", "of": {"defect": "Ca vacancy"}, "method": {"name": "HSE06 supercell at one k-point, with the atoms held where r²SCAN left them after a search in PBEsol, and corrected for its size", "program": "VASP 6.6.1, with our DFT code for the band gap and the permittivities, and pydefect 0.10.1 for the correction", "known_error": "This sort of defect wasn't checked systematically, but donors' levels deeper than 0.1 eV were 0.3 eV from measured ones on average, and anion vacancies' 0.5 eV; it binds localised holes less deeply than our study in r²SCAN, by up to 2 eV in the widest gaps."}, "notes": ["Charges from +2 to −2 were calculated, in a supercell of 72 atoms whose images lie 9.8 Å apart. There, at one mean-value k-point, away from Γ, VASP relaxed 48 defect structures with PBEsol, and then, with r²SCAN, the best at each charge that the defect held. A relaxation stops, often at its first step in the second functional, once it is predicted to gain under 4 meV more in the first or 8 meV in the second, and that gain is counted. One that runs out of steps may have up to 50 meV left. The size correction (after Kumagai and Oba) uses a static permittivity of 10.0 to 11.6 by axis.", "Each charge's spin was chosen at a k-point that splits degenerate levels, and in PBEsol unless another came close there, so a higher one may be the true one. Only the nearest neighbours are listed, so longer bonds may be left out.", "The remaining notes are on the crystal's structure and ground state.", "A real form can lie above another if it is made at high pressure or temperature. DFT can also misrank two forms, as r²SCAN puts rutile above anatase, and hcp Co above bcc.", "The gap of a halide in r²SCAN is typically 25 to 35% too narrow, by our tests."], "caution": "Some of these results are doubtful; see the notes after them.", "values": {"host_band_gap_eV": 10.02, "stable_charges": null, "transition_levels": [{"charges": "+2/0", "above_valence_band_eV": null, "below_conduction_band_eV": null}, {"charges": "0/-1", "above_valence_band_eV": 1.04, "below_conduction_band_eV": 8.98}, {"charges": "-1/-2", "above_valence_band_eV": 1.78, "below_conduction_band_eV": 8.24}]}, "structure": {"cell": {"a": 5.927, "b": 3.563, "c": 6.972}, "sites": [["Ca", "4c", 0.2492, 0.25, 0.111], ["F", "4c", 0.3573, 0.25, 0.426], ["F", "4c", 0.479, 0.25, 0.8355]], "relaxed_in": "r²SCAN", "starting_structure": "a calculated one from the Materials Project"}, "ground_state": {"method": "r²SCAN", "program": "our DFT code", "energy_above_hull_meV_per_atom": 35, "magnetic_order": "none"}, "notes_on_the_results": {"notes": ["VASP then ran HSE06 on four of the defect's structures and on the perfect cell, with the atoms held. Those are the states that were stable in r²SCAN or might become so, and the hybrid hasn't tested any other charge. The valence-band top is the perfect cell's highest level, moved by r²SCAN's step from its k-point to the true top, and the gap of 10.0 eV is HSE06's by our DFT code.", "As the Fermi level rises through the gap, the defect's charge seems to go from +2 to 0, then −1, then −2. (+2/0) isn't settled: at a charge of +1, a further electron may well be held like the one before it, but this method can't show by how much. Whatever that state's energy, the charges +2 and 0 cross 0.73 eV above the valence-band top and 9.29 eV below the conduction-band bottom. The charge of 0 may not be stable at all, since the state at a charge of +1 may lie lower. (0/−1) lies 1.04 eV above the valence-band top and 8.98 eV below the conduction-band bottom. (−1/−2) lies 1.78 eV above the valence-band top and 8.24 eV below the conduction-band bottom.", "Counting from the valence-band top, the study from r²SCAN's energies, in the same gap, has (+2/−1) unsettled at 0.55 eV; (−1/−2) at 3.10 eV. That study's energy at a charge of −1 isn't plain r²SCAN's, whose self-interaction tends to spread a carrier. The trapped hole's energy is taken from its orbital, as calculated in the same structure without that carrier. Not all of that study's levels are settled.", "At a charge of −2, its 9 nearest F (at first 2.29 to 2.73 Å away) move by up to 0.3 Å outwards. At a charge of −1, with one unpaired electron and 97% of the atoms' spin on two F, its 9 nearest F (at first 2.29 to 2.73 Å away) move by up to 0.3 Å outwards and 0.2 Å inwards. At a charge of 0, one F atom nearby moves 1.2 Å towards the site, and then has 2 F at 1.66 to 1.79 Å, while one other F atom moves 0.8 Å. At a charge of +2, with two unpaired electrons and 96% of the atoms' spin on four F, one F atom nearby moves 1.3 Å towards the site, and then has 1 F at 1.96 Å and 2 Ca at 2.30 Å, and two F have formed a bond of 1.57 Å.", "At a charge of +2, HSE06 leaves a force of 1.3 eV/Å, net of any in the perfect cell, on an atom, so that state might gain up to some tenths of an eV by relaxing. With self-interaction taken out, the study in r²SCAN traps a hole 3.10 eV from the valence-band top, at a charge of −1. Methods can differ by half an eV or more on such a carrier, even on one structure.", "At a charge of 0 at least one starting structure didn't settle, or rearranged the whole cell, and is left out. At a charge of 0 or above, the vacancy's holes can bond the anions around it in many ways. So further starting structures brought those anions together, or moved one towards the empty site. The most promising new structures, if any, were also relaxed in r²SCAN, and count where it finds them clearly lower. A still lower one isn't ruled out.", "HSE06 often makes so wide a gap too narrow, by a few tenths of an eV or, in the widest, by over 2 eV, so levels may lie further from one edge or both than is given, and one just inside the true gap may be missed.", "The remaining notes are on the crystal's structure and ground state.", "The crystal lies 35 meV per atom above another structure of this formula, a measured one (COD 2300449) in space group Fm-3m."]}, "run_times": {"this_property": ["Our DFT code, r²SCAN single point (12 atoms, 60 k-points): 6 s on 4 vCPUs (AMD EPYC).", "Our DFT code, HSE06 single point (12 atoms, 32 k-points): 14 s on 16 vCPUs (AMD EPYC).", "Our DFT code, r²SCAN single point with band energies (12 atoms, 160 k-points, bands at 4 k-points): 9 s on 4 vCPUs (AMD EPYC).", "Our DFT code, r²SCAN DFPT Γ-point phonons, permittivity and Born charges with their ground state (12 atoms, 60 k-points, further k-points of its own for the field's response): 15 s on 16 vCPUs (AMD EPYC).", "pydefect, finite-size charge corrections, 47 runs: 2 to 21 s each on 4 vCPUs, summing to 2.6 min.", "Its runs, timed or not, include those on the perfect crystal, and the semilocal search for the defect's structures."]}}